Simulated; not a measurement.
{"formula": "Cs3Sn2Br3Cl4", "space_group": "Immm", "property": "relaxed structure and formation energy", "method": {"name": "r²SCAN+rVV10", "program": "dft"}, "notes": ["A learned potential took the relaxation's first steps, and DFT finished it. No distortion of lower symmetry was looked for, except any that an order of spins or orbitals brings, so the crystal may be unstable against one.", "The values with spin–orbit coupling rest on a further run, with no atom moved. All the others leave it out.", "The hull is built from a list of measured and predicted phases of these elements, in the same method. Most of those were relaxed by a learned potential and then loosely by DFT, which in a few left the potential's cell as it was.", "A label such as Cs1 counts that element's sites, in the structure's order.", "The formation energy is relative to bcc Cs, grey Sn, solid Br₂ and Cl₂ molecules.", "Our list of phases has no other structure of this formula, so none was compared.", "With spin–orbit coupling a gap in r²SCAN+rVV10 is usually too narrow, so it needn't be nearer the real one than the gap without."], "caution": "Some of these results are doubtful; see the notes after them.", "structure": {"cell": {"a": 5.518, "b": 5.768, "c": 28.648}, "sites": [["Cs", "2a", 0, 0, 0], ["Cs", "4i", 0, 0, 0.1828], ["Sn", "4i", 0, 0, 0.3961], ["Br", "2c", 0.5, 0.5, 0], ["Br", "4j", 0.5, 0, 0.0973], ["Cl", "4i", 0, 0, 0.3009], ["Cl", "4j", 0.5, 0, 0.3964]], "relaxed_in": "r²SCAN+rVV10", "before_relaxation": {"source": "a calculated one from the Alexandria database", "space_group": "Immm", "cell": {"a": 5.632, "b": 5.901, "c": 29.236}, "sites": [["Cs", "2a", 0, 0, 0], ["Cs", "4i", 0, 0, 0.1837], ["Sn", "4i", 0, 0, 0.3956], ["Br", "2c", 0.5, 0.5, 0], ["Br", "4j", 0.5, 0, 0.0991], ["Cl", "4i", 0, 0, 0.3017], ["Cl", "4j", 0.5, 0, 0.3944]]}}, "values": {"formation_energy_eV_per_atom": -1.648, "energy_above_hull_meV_per_atom": 30, "cohesive_energy_eV_per_atom": 3.23, "band_gap_eV": 1.06, "gap_is_direct": true, "least_direct_gap_eV": 1.06, "density_g_per_cm3": 3.71, "volume_Å3_per_atom": 37.99, "magnetic_order": "none", "formation_energy_with_spin_orbit_eV_per_atom": -1.643, "band_gap_with_spin_orbit_eV": 0.93, "least_direct_gap_with_spin_orbit_eV": 0.93, "dimensions_of_bonding": 3, "is_polar": false, "nearest_neighbours_Å": {"Sn–Cl": 2.73, "Sn–Br": 2.89, "Cs–Cl": 3.38, "Cs–Br": 3.69}, "neighbours": {"Cs1": "8 Br (4 at 3.92 and 4 at 3.99 Å) and 4 Cl at 4.14 Å [CsBr₈Cl₄ cuboctahedron]", "Cs2": "7 Cl (1 at 3.38, 2 at 3.67 and 4 at 4.02 Å) and 2 Br at 3.69 Å", "Sn": "3 Cl (1 at 2.73 and 2 at 2.76 Å) and 3 Br (2 at 2.89 and 1 at 2.98 Å) [SnCl₃Br₃ octahedron, angles 86 to 94°]", "Br1 and Br2": "2 Sn at 2.89 to 2.98 Å (172 to 180° apart) and 4 Cs at 3.69 to 3.99 Å", "Cl1": "1 Sn at 2.73 Å and 5 Cs (1 at 3.38 and 4 at 4.02 Å)", "Cl2": "2 Sn at 2.76 Å (180° apart) and 4 Cs (2 at 3.67 and 2 at 4.14 Å)"}, "lowest_mixture_of_other_formulas": [{"formula": "CsSnCl3", "space_group": "P2_1/c", "share_of_atoms": 0.556, "formation_energy_eV_per_atom": -1.724, "structure_is_from": "the Materials Project"}, {"formula": "Cs4SnBr6", "space_group": "R-3c", "share_of_atoms": 0.349, "formation_energy_eV_per_atom": -1.741, "structure_is_by_analogy": true}, {"formula": "CsSn2Br5", "space_group": "I4/mcm", "share_of_atoms": 0.095, "formation_energy_eV_per_atom": -1.18, "structure_is_from": "the Materials Project"}], "energy_above_that_mixture_meV_per_atom": 30}, "notes_on_the_results": {"notes": ["Through its 3 Br and 3 Cl, Sn shares corners with 5 Sn (Sn–Cl/Br–Sn 172 to 180°). That count leaves out Cs.", "No moments survive from a start with parallel spins.", "The band gap is direct, at the zone-boundary point k = (0.5, 0.5, 0). Here k is in the reciprocal axes of the conventional cell.", "At its size, the gap in r²SCAN+rVV10 is typically 20 to 40% too narrow, by our tests, and can be under half the real one."], "on_the_method": {"known_error": "On compounds with a large volume per atom in our tests, it missed measured formation enthalpies by 0.06 eV per atom and volumes by 1.7% on average. Its competing phases and elements may have used any of our builds. Put on one zero, their energies agreed within 0.13 meV per atom in nine of ten, but about one magnetic run in fifty ended in another state."}}, "run_times": {"relaxation_and_ground_state": ["The learned potential PET-MAD, first guess at the structure, which DFT may not use (12 atoms): 16 s on 4 vCPUs (AMD EPYC).", "r²SCAN+rVV10 single point, 2 runs (12 atoms): 12 s (24 k-points) and 22 s (25 k-points, spin-polarised) on 4 vCPUs (Intel Xeon).", "r²SCAN+rVV10 relaxation, 2 runs (12 atoms): 7 s (25 k-points, 7 steps) and 16 s (96 k-points, 3 steps) on 16 vCPUs.", "r²SCAN+rVV10 single point with band energies (12 atoms, 25 k-points, bands at 47 k-points): 24 s on 16 vCPUs (Intel Xeon).", "r²SCAN+rVV10 single point with band energies (12 atoms, 25 k-points, bands at 9 k-points): 15 s on 4 vCPUs (Intel Xeon).", "r²SCAN+rVV10+SOC single point with band energies, 2 runs (12 atoms, 24 k-points): 15 s (bands at 8 k-points) and 16 s (with a search for the band edges over many further k-points) on 16 vCPUs.", "Together these used 25 vCPU-minutes."]}}